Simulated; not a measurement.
{"material": "amorphous SiO₂/largely crystalline HfO₂ with an oxide layer of 75% Ga and 25% C", "family": "dipole layers between amorphous silica and largely crystalline hafnia", "design": {"dopant": "C", "codopant": "Ga", "share": 75}, "added_cations_1e14_per_cm2": {"C": 1.81, "Ga": 5.44}, "method": "Learned potentials made this structure. NEP89 quenched the two films, and PET-MAD relaxed them, and then, with every mass set to 25 u, melted the middle of the stack at 5000 K, held it at 3200 K for 4.5 ps, cooled it to 1400 K in 9 ps and then to 100 K, and relaxed it. r²SCAN at 500 eV (PAW, Γ point, dipole correction) then relaxed it for up to 12 steps, towards 0.12 eV/Å. Atoms tagged 0 stayed where the potentials put them, and those tagged 2 moved as one body. The undoped stacks' and crystalline oxides' values were calculated beforehand in the DFT code, with the same PAW files. A threshold shift is the vacuum step of a blank, which is the same stack with a layer of HfO₂, less this stack's. In trials with C alone, no chain of bonds joined the silica to the hafnia in 12 of 16 cells. The shift of such a cell is that of two separate faces with the oxide between them, and not of a bonded gate stack. About half of the carbon was free CO₂.", "check_against_measurements": "This method missed its check: for six elements, differences between mean shifts were 0.32 V off, where 0.25 was allowed and predicting no change gives 0.44. That supports a large change's direction, and not its size. The other quantities are unchecked. No measured shift was compared for C. No measured shift was compared for Ga.", "limits": "There is no silicon channel, gate metal or fixed charge, and the layer was put at the interface by hand. The potentials have no explicit long-range electrostatics. PET-MAD's energies favour large dipoles more than r²SCAN's do, so it probably exaggerates differences between layers. The slab's free faces can set its gap. The melt's height is fixed by an assumed volume for each oxide, which the added thickness mostly repeats.", "note": "This is one small glass. Its step scatters from glass to glass by 0.6 to 1.2 V, depending on the layer, so only the mean of many is a prediction. A state's shares are as the DFT code divides it among the atoms, and another division would give other shares.", "zero_of_the_shifts": "The blank only adds HfO₂ to HfO₂, which should shift nothing, yet its vacuum step lies 0.26 ± 0.05 V from that of the stack with no layer, for an unknown cause. So the zero of these shifts is unsure by about that much, and those from the blank were mostly more negative than the measured ones.", "threshold_shift_of_all_cells_V": {"mean": 0.051, "standard_error": 0.082, "cells": 126, "mean_from_the_stack_with_no_layer": 0.314}, "r2SCAN": {"vacuum_step_hafnia_less_silica_eV": -1.103, "slab_gap_eV": 4.45, "highest_filled_state_shares": {"O": 0.95, "Si": 0.0, "Hf": 0.05, "Ga": 0.0, "C": 0.0}, "lowest_empty_state_shares": {"O": 0.39, "Si": 0.0, "Hf": 0.59, "Ga": 0.02, "C": 0.0}, "threshold_shift_V": -0.446, "largest_force_left_eV_per_angstrom": 0.092, "dopants": {"C": {"effective_coordination_number": 2.0, "oxygen_bond_angstrom": 1.161, "share_of_its_oxygens_on_Si": 0.0, "share_of_its_oxygens_on_Hf": 0.0}, "Ga": {"effective_coordination_number": 3.83, "oxygen_bond_angstrom": 1.848, "share_of_its_oxygens_on_Si": 0.48, "share_of_its_oxygens_on_Hf": 0.52}}, "Si_O_Si_bridges": 43, "oxygens_on_one_Si": 10, "O_O_bonds": 0}, "structure_from_the_learned_potentials": {"cell_angstrom": [10.5, 10.5, 29.0], "elements": "O O Si O O O O O O O Si O O O Si Si O O Si Si O O Si Si O O Si O Si Si O Si Si Si Si Si O Si Si O Si O Si O O O O O Si O O O O O O Si O O O O O O O Si O O Si O O O O O Hf O O Hf O O O O O Hf Hf Hf O Hf O O O O Hf O O O Hf O O Hf Hf O O O O O O O Hf O O O Hf Hf Hf O O O O O O O O Hf O O O Hf Hf Hf O Hf O Hf O O Hf O O O O Hf Hf Hf O O O O Ga Ga O Ga O O Ga Ga O O O C O O O Ga O C O", "tags": "010111010010110100001001011111000111000000000101000011110111110111111000211212212211112222212211112211211212211121122121221121121222211211221221111111111111111111111", "positions_angstrom": [[8.918, 8.432, 8.366], [1.846, 8.659, 12.029], [9.775, 1.052, 7.132], [7.891, 10.176, 10.067], [9.829, 8.419, 10.786], [5.567, 0.668, 11.052], [4.837, 8.443, 7.964], [8.736, 5.768, 13.825], [6.283, 1.078, 8.58], [0.777, 1.049, 6.545], [6.498, 7.862, 12.216], [5.702, 6.305, 5.535], [0.769, 0.353, 10.997], [4.883, 6.617, 9.936], [7.134, 6.383, 6.408], [1.602, 10.251, 12.263], [3.78, 4.45, 5.28], [2.109, 9.531, 5.42], [1.842, 8.138, 6.261], [5.511, 2.351, 7.934], [7.29, 7.901, 13.643], [2.535, 3.349, 7.234], [4.111, 5.93, 5.931], [8.735, 3.372, 10.413], [6.579, 3.515, 7.711], [9.314, 8.195, 15.235], [0.448, 1.47, 9.926], [3.28, 5.73, 11.725], [8.273, 7.081, 14.734], [8.508, 8.679, 9.953], [4.159, 5.885, 7.555], [8.142, 3.76, 7.433], [2.794, 3.078, 8.803], [1.758, 3.672, 13.718], [2.057, 4.802, 11.166], [9.419, 4.36, 13.35], [8.94, 2.442, 6.832], [2.239, 0.499, 6.118], [9.228, 8.556, 6.775], [8.087, 7.658, 6.006], [5.133, 6.892, 8.398], [8.111, 5.044, 6.408], [3.501, 2.99, 5.969], [4.367, 2.756, 9.003], [4.866, 2.257, 6.46], [10.213, 2.758, 10.615], [2.849, 6.98, 5.612], [5.527, 4.227, 11.205], [3.508, 9.333, 8.293], [3.264, 0.193, 7.399], [6.653, 6.576, 7.95], [2.259, 8.384, 7.83], [7.363, 7.833, 10.826], [0.754, 5.76, 11.1], [2.052, 3.462, 12.105], [4.382, 10.08, 11.307], [0.204, 7.961, 6.318], [2.418, 4.388, 9.652], [7.593, 2.246, 10.555], [5.815, 6.357, 12.344], [5.226, 8.872, 12.06], [1.337, 2.472, 14.702], [8.663, 4.085, 8.944], [6.844, 0.885, 10.087], [3.68, 9.666, 9.872], [8.514, 4.329, 11.805], [4.796, 5.667, 11.221], [1.858, 1.877, 9.283], [0.472, 4.682, 13.552], [9.102, 10.183, 6.523], [2.8, 1.732, 5.187], [9.939, 0.973, 8.752], [10.314, 8.0, 23.386], [6.678, 7.68, 18.518], [8.32, 2.63, 19.47], [6.813, 2.752, 23.389], [1.453, 5.128, 20.129], [1.566, 4.045, 23.76], [3.313, 1.277, 21.999], [6.64, 0.57, 18.224], [10.312, 9.251, 21.803], [3.313, 2.75, 23.387], [3.103, 4.507, 16.381], [10.263, 9.174, 19.474], [1.454, 0.005, 20.074], [8.474, 6.519, 18.522], [8.564, 1.606, 23.813], [3.313, 6.528, 22.001], [6.814, 6.527, 22.0], [8.562, 9.295, 23.761], [8.564, 5.414, 22.288], [8.715, 10.494, 20.249], [10.314, 6.529, 21.997], [1.562, 1.604, 23.811], [1.569, 1.282, 18.334], [6.911, 5.118, 18.23], [8.672, 9.76, 17.964], [10.171, 3.644, 19.665], [3.314, 8.001, 23.388], [5.063, 1.604, 23.812], [1.53, 7.967, 19.629], [3.033, 4.348, 14.421], [10.313, 1.278, 22.0], [3.237, 5.395, 18.413], [4.999, 5.221, 16.563], [5.064, 6.854, 23.813], [5.134, 6.318, 18.346], [6.812, 9.25, 21.804], [10.312, 4.002, 21.806], [7.443, 3.009, 16.75], [7.162, 9.419, 19.526], [8.39, 1.534, 17.537], [6.815, 8.0, 23.388], [10.153, 7.609, 17.905], [2.788, 8.388, 15.141], [5.059, 4.045, 23.761], [8.56, 4.047, 23.763], [1.745, 5.878, 16.511], [6.814, 1.278, 22.001], [5.13, 10.183, 20.164], [8.566, 6.854, 23.813], [5.063, 0.164, 22.288], [6.444, 4.063, 14.294], [1.534, 2.616, 19.919], [3.313, 4.001, 21.803], [3.149, 3.852, 19.682], [6.793, 3.844, 19.747], [1.562, 0.165, 22.285], [4.999, 2.737, 19.5], [5.063, 5.415, 22.288], [5.062, 9.295, 23.761], [8.562, 0.166, 22.288], [6.813, 4.0, 21.805], [5.092, 5.26, 20.14], [3.163, 9.229, 19.672], [1.561, 9.295, 23.759], [10.112, 5.09, 18.281], [8.686, 7.913, 19.968], [3.313, 9.249, 21.804], [10.313, 2.751, 23.389], [1.243, 6.338, 18.372], [1.562, 5.415, 22.288], [1.562, 6.854, 23.813], [0.697, 10.045, 17.646], [3.416, 0.316, 18.309], [3.198, 0.229, 12.21], [10.31, 1.47, 14.406], [0.68, 7.497, 11.419], [10.29, 2.225, 18.065], [9.779, 9.42, 16.494], [8.504, 5.146, 20.194], [6.182, 0.785, 14.379], [6.634, 4.47, 12.629], [5.011, 1.038, 18.818], [7.667, 6.309, 16.07], [9.375, 0.698, 15.831], [1.135, 7.166, 14.071], [7.101, 0.55, 13.721], [0.724, 0.099, 13.561], [4.024, 7.937, 18.533], [9.155, 2.863, 13.858], [6.766, 4.581, 16.011], [2.762, 2.941, 17.68], [1.966, 7.776, 14.597], [8.018, 0.3, 13.049]]}, "structure_after_r2SCAN": {"cell_angstrom": [10.5, 10.5, 29.0], "elements": "O O Si O O O O O O O Si O O O Si Si O O Si Si O O Si Si O O Si O Si Si O Si Si Si Si Si O Si Si O Si O Si O O O O O Si O O O O O O Si O O O O O O O Si O O Si O O O O O Hf O O Hf O O O O O Hf Hf Hf O Hf O O O O Hf O O O Hf O O Hf Hf O O O O O O O Hf O O O Hf Hf Hf O O O O O O O O Hf O O O Hf Hf Hf O Hf O Hf O O Hf O O O O Hf Hf Hf O O O O Ga Ga O Ga O O Ga Ga O O O C O O O Ga O C O", "tags": "010111010010110100001001011111000111000000000101000011110111110111111000211212212211112222212211112211211212211121122121221121121222211211221221111111111111111111111", "positions_angstrom": [[8.918, 8.432, 8.366], [1.875, 8.642, 11.84], [9.775, 1.052, 7.132], [7.88, 10.172, 10.072], [9.741, 8.378, 10.857], [5.546, 0.673, 11.051], [4.837, 8.443, 7.964], [8.818, 5.807, 13.674], [6.283, 1.078, 8.58], [0.777, 1.049, 6.545], [6.442, 7.851, 12.128], [5.702, 6.305, 5.535], [0.748, 0.34, 10.962], [4.832, 6.637, 9.927], [7.134, 6.383, 6.408], [1.594, 10.201, 12.192], [3.78, 4.45, 5.28], [2.109, 9.531, 5.42], [1.842, 8.138, 6.261], [5.511, 2.351, 7.934], [7.283, 7.906, 13.512], [2.535, 3.349, 7.234], [4.111, 5.93, 5.931], [8.719, 3.354, 10.389], [6.579, 3.515, 7.711], [9.398, 8.25, 14.928], [0.442, 1.477, 9.918], [3.189, 5.755, 11.685], [8.335, 7.124, 14.537], [8.478, 8.667, 9.945], [4.159, 5.885, 7.555], [8.142, 3.76, 7.433], [2.794, 3.078, 8.803], [1.761, 3.574, 13.511], [2.002, 4.822, 11.054], [9.412, 4.353, 13.234], [8.94, 2.442, 6.832], [2.239, 0.499, 6.118], [9.228, 8.556, 6.775], [8.087, 7.658, 6.006], [5.133, 6.892, 8.398], [8.111, 5.044, 6.408], [3.501, 2.99, 5.969], [4.367, 2.756, 9.003], [4.866, 2.257, 6.46], [10.189, 2.745, 10.616], [2.849, 6.98, 5.612], [5.419, 4.228, 11.152], [3.508, 9.333, 8.293], [3.264, 0.193, 7.399], [6.653, 6.576, 7.95], [2.259, 8.384, 7.83], [7.273, 7.814, 10.722], [0.683, 5.748, 10.978], [2.029, 3.421, 11.898], [4.355, 10.091, 11.291], [0.204, 7.961, 6.318], [2.422, 4.447, 9.55], [7.566, 2.246, 10.553], [5.753, 6.352, 12.306], [5.177, 8.866, 12.026], [1.356, 2.351, 14.458], [8.663, 4.085, 8.944], [6.828, 0.877, 10.091], [3.669, 9.696, 9.855], [8.473, 4.358, 11.718], [4.71, 5.676, 11.198], [1.853, 1.895, 9.293], [0.482, 4.597, 13.412], [9.102, 10.183, 6.523], [2.8, 1.732, 5.187], [9.939, 0.973, 8.752], [10.256, 8.091, 23.024], [6.614, 7.761, 18.21], [8.312, 2.7, 19.213], [6.755, 2.844, 23.027], [1.392, 5.217, 19.767], [1.508, 4.137, 23.399], [3.255, 1.368, 21.637], [6.584, 0.628, 17.93], [10.254, 9.343, 21.441], [3.255, 2.842, 23.025], [3.102, 4.615, 16.083], [10.207, 9.262, 19.153], [1.397, 0.108, 19.726], [8.432, 6.614, 18.172], [8.506, 1.698, 23.451], [3.255, 6.619, 21.639], [6.756, 6.618, 21.639], [8.504, 9.387, 23.399], [8.506, 5.506, 21.926], [8.658, 10.596, 19.88], [10.256, 6.621, 21.635], [1.504, 1.696, 23.449], [1.522, 1.394, 17.985], [6.85, 5.2, 17.879], [8.601, 9.794, 17.639], [10.139, 3.748, 19.321], [3.256, 8.092, 23.026], [5.005, 1.696, 23.45], [1.475, 8.058, 19.289], [3.055, 4.257, 14.165], [10.255, 1.37, 21.638], [3.19, 5.501, 18.09], [4.97, 5.387, 16.221], [5.006, 6.946, 23.451], [5.075, 6.432, 18.026], [6.754, 9.342, 21.442], [10.254, 4.093, 21.444], [7.33, 3.036, 16.614], [7.094, 9.482, 19.203], [8.354, 1.558, 17.302], [6.757, 8.091, 23.026], [10.113, 7.708, 17.566], [2.605, 8.283, 14.796], [5.001, 4.137, 23.399], [8.502, 4.138, 23.401], [1.702, 5.949, 16.155], [6.756, 1.369, 21.639], [5.053, 10.269, 19.814], [8.508, 6.946, 23.451], [5.005, 0.256, 21.926], [6.583, 4.073, 14.171], [1.506, 2.706, 19.581], [3.255, 4.092, 21.441], [3.113, 3.939, 19.339], [6.764, 3.897, 19.387], [1.504, 0.256, 21.924], [4.95, 2.816, 19.15], [5.005, 5.506, 21.926], [5.005, 9.386, 23.399], [8.504, 0.257, 21.926], [6.755, 4.091, 21.443], [5.057, 5.342, 19.788], [3.09, 9.333, 19.313], [1.503, 9.387, 23.397], [10.07, 5.189, 17.927], [8.637, 7.993, 19.633], [3.256, 9.341, 21.442], [10.256, 2.842, 23.027], [1.199, 6.434, 18.023], [1.504, 5.507, 21.926], [1.504, 6.946, 23.451], [0.655, 10.141, 17.33], [3.354, 0.414, 17.95], [3.17, 0.227, 12.202], [10.28, 1.434, 14.192], [0.623, 7.46, 11.445], [10.249, 2.341, 17.73], [9.763, 9.468, 16.209], [8.441, 5.231, 19.828], [6.191, 0.632, 14.604], [6.606, 4.459, 12.498], [4.949, 1.12, 18.458], [7.752, 6.397, 15.896], [9.288, 0.734, 15.584], [0.978, 7.074, 13.663], [7.024, 0.478, 13.813], [0.668, -0.036, 13.48], [3.952, 8.038, 18.183], [9.14, 2.841, 13.688], [6.767, 4.666, 15.877], [2.738, 3.049, 17.352], [1.798, 7.676, 14.236], [7.847, 0.306, 13.008]]}, "run_times": ["melt and quench of 2 cells with the learned potential PET-MAD, 64 runs (165 atoms): 2,053 to 5,381 s each on 4 vCPUs (AMD EPYC, Intel Xeon).", "r²SCAN relaxation, 126 runs (165 atoms): 139 to 1,157 s each on 16 vCPUs (AMD EPYC, Intel Xeon).", "HSE06 single point, 4 runs (165 atoms): 400 to 751 s each on 16 vCPUs (AMD EPYC, Intel Xeon)."]}